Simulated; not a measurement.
{"formula": "CeZr2N4", "space_group": "R-3m", "property": "orbital make-up of the electronic states", "method": {"name": "r²SCAN, with Löwdin's projections of the states", "program": "our DFT code", "known_error": "In our tests on 61 crystals, our DFT code and VASP agreed within 0.05 eV on a centre and 1 point on a share nine times in ten, but another choice of orbitals often changes a share by 10 to 60% of itself, and typically moves a centre by 0.1 eV, or by 0.3 for an early metal's d and 0.7 for a metal's p."}, "notes": ["Our DFT code projects the states on free atoms' orbitals, made orthogonal by Löwdin's method, and our own script averages over energy, so counts and shares are approximate.", "A shell's centre is the mean energy of the middle 80% of its filled states, over all its element's atoms, and its marks are the means around their 10% and 90% points. Its count includes its share of the bonds, so a formally empty shell has one too.", "What a shell has below the lowest energy that is counted, as in the 2s bands of N, O and F, is left out, so its count can be short.", "Energies are from the valence-band top, and states are counted down to −12 eV. A shell may have gaps between its marks, so its centre is a mean and needn't be a level. Weight in a distant band can pull a mark far out, and the centre too.", "The shares of the highest filled and the lowest empty state are means over any states that are degenerate with them. Those within 0.3 eV can differ, since a flatter band nearby can outweigh that state.", "The rest of the states lies in shells that aren't named, such as most elements' outer s, or in no orbital, as between the atoms. Most metals' empty p shells aren't projected on, so their neighbours' counts and shares take in part of that weight.", "The d shell of Ce is wide enough to take in part of the neighbours' states, so its weight in the filled states can be too high.", "These states are calculated without spin–orbit coupling, which would split Ce 4f.", "The remaining notes are on the crystal's structure and ground state.", "The gap in r²SCAN is typically 20 to 30% too narrow, by our tests."], "caution": "The crystal's structure or ground state is in some doubt; see the notes after the results.", "values": {"filled_shells": {"Ce 5d": {"electrons_per_atom": 1.7, "centre_eV": -2.59, "lower_mark_eV": -4.4, "upper_mark_eV": -1.3}, "Ce 4f": {"electrons_per_atom": 1.0, "centre_eV": -1.25, "lower_mark_eV": -2.7, "upper_mark_eV": -0.5}, "Zr 4d": {"electrons_per_atom": 2.0, "centre_eV": -3.22, "lower_mark_eV": -4.6, "upper_mark_eV": -1.3}, "N 2p": {"electrons_per_atom": 4.0, "centre_eV": -2.42, "lower_mark_eV": -4.2, "upper_mark_eV": -0.8}}, "shares_within_0.3_eV_of_the_valence_band_top_percent": {"N 2p": 77, "Ce 4f": 12, "Zr 4d": 5, "Ce 5d": 2, "the rest": 5}, "shares_within_0.3_eV_of_the_conduction_band_bottom_percent": {"Ce 4f": 95, "Zr 4d": 2, "N 2p": 1, "Ce 5d": 1}, "shares_of_the_highest_filled_state_percent": {"N 2p": 78, "Ce 4f": 18, "Zr 4d": 1, "the rest": 3}, "shares_of_the_lowest_empty_state_percent": {"Ce 4f": 93, "N 2p": 4, "Zr 4d": 2, "the rest": 1}}, "structure": {"cell": {"a": 3.573, "c": 25.105}, "sites": [["Ce", "3a", 0, 0, 0], ["Zr", "6c", 0, 0, 0.2193], ["N", "6c", 0, 0, 0.1315], ["N", "6c", 0, 0, 0.3817]], "relaxed_in": "r²SCAN", "starting_structure": "a calculated one, made by putting other elements into a structure from the Materials Project or the Crystallography Open Database and relaxing it with the learned potential PET-OMat"}, "ground_state": {"method": "r²SCAN", "program": "our DFT code", "energy_above_hull_meV_per_atom": 41, "magnetic_order": "none"}, "notes_on_the_results": {"notes": ["The remaining notes are on the crystal's structure and ground state.", "The crystal lies 41 meV per atom above another structure of this formula, one from Alexandria in space group Cmcm."]}, "run_times": {"this_property": ["Our DFT code, r²SCAN single point with density of states (7 atoms, 8×8×8 k-mesh, 18×18×18 k-mesh for the density of states): 19 s on 16 vCPUs (Intel Xeon)."]}}